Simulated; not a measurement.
{"material": "amorphous Ti₀.₈Si₀.₂O₂ on monolayer MoS₂", "family": "amorphous insulators on monolayer channels", "design": {"channel": "MoS2", "host": "Ti", "guest": "Si", "share": 0.2, "nitrogen": 0}, "what": "one periodic stack of amorphous Ti₀.₈Si₀.₂O₂ and monolayer MoS₂, with two interfaces", "formula": "Mo12Ti32H8O84S24Si8", "method": "A stack is periodic, with one perfect trigonal prismatic sheet of 12 formula units between the two faces of a film of the insulator. The film was melted and quenched alone by the learned potential PET-MAD, with every mass set to 25 u, and four hydrogens on each face, which extra anions balance (two H₂O in an oxide). Restraints kept it within 21 Å, the anions apart, and each hydrogen on an anion near its face. That potential, with D3's dispersion, laid the sheet on the film and set the stack's height. Then r²SCAN+rVV10 relaxed its atoms for up to about eight steps at Γ, and r²SCAN at one other k-point lined up the sheet and the film's middle by the potentials at their atoms. The insulator's edges are medians over 6 cells of the glass alone, which PET-MAD quenched and r²SCAN relaxed. They are from PBE0 with 1/ε∞ of exact exchange, in one snapshot of PET-MAD's zero-point and 300 K vibrations. The sheet is cut from the 2H crystal, as r²SCAN+rVV10 relaxes that. Its edges are the free sheet's in HSE06, each moved as spin–orbit coupling moves r²SCAN's. The code is our DFT code, but for the crystal, the spin–orbit shifts and the glass's ε∞, which are VASP's.", "check_against_measurements": {"summary": "This method failed its check, against 20 barriers for holes by photoemission on MoS₂ and WS₂ of one or more layers. A change of insulator was 1.31 eV off (root mean square), where 0.5 was allowed and predicting no change gives 1.28. The values were 1.0 eV off, and the worst, one each of TiO₂ and ZnO, 2.5 eV. Three changes of channel on silica were 0.95 eV off, against 0.57. Six conduction edges by internal photoemission were from 0.4 eV too low to 1.4 eV too high. These figures are from before hydrogen was tethered to the anions in the melt. The channel's gap, which the barrier for electrons subtracts, is unchecked, as are the density, the permittivity and the bonds.", "properties": {}}, "caveats": ["The barriers rest on the dipoles of the film's faces, which the potential and the assumed amount of hydrogen set, and the standard errors leave that out. The potential feels no long-range field, and nothing keeps a film unpolarised. So a stack's barriers are for the film's middle, between faces whose own can differ by 2 eV. An insulator that is grown on a sheet may meet it quite differently, and its screening of the sheet's gap isn't included.", "A stack has a gap if r²SCAN gives it over 0.3 eV at its one k-point. The others are averaged in, and the mean is unsound if they are the majority.", "By our own rule, a cell is partly crystallised if its cations' strongest Bragg peak is over half a perfect crystal's. Glassy ones have 0.15 to 0.4 of it, and some lie between.", "The hybrid's gaps of these glasses can miss those of real films by about 2 eV either way. Silica's is 9.9 eV against a measured 8.9 (Afanas'ev and Stesmans, 2000).", "The quick quench leaves defects in some films, such as molecules of water, or silicon with under four anions."], "against_photoemission": "This very pair wasn't compared. In the check's TiO₂ on monolayer MoS₂, the barrier for holes is within 0.1 eV of one group's measured value. In the check's TiO₂ on multilayer MoS₂, the barrier for holes is 2.49 eV above one group's measured value. Those two groups' measurements conflict by about 2.5 eV, once the calculated change with thickness is allowed for. This design may miss by another amount.", "this_stack": {"electron_barrier_ev": 0.965, "hole_barrier_ev": 2.203, "r2scan_gap_at_one_k_point_ev": 1.893}, "mean_of_all_stacks": {"electron_barrier_ev": 0.691, "hole_barrier_ev": 2.478, "percent_with_a_gap": 100.0}, "partly_crystallised": false, "strongest_bragg_peak_of_the_cations": 0.19, "closest_pair_across_without_hydrogen": {"atoms": "S–O", "angstrom": 2.99}, "hydrogens_on_no_anion": 0, "oxygens_with_two_or_more_hydrogens": 1, "silicons_with_under_four_anions": 0, "quench_ps": 15.0, "structure_from_learned_potential": {"lattice_angstrom": [[11.0, 0.0, 0.0], [-5.5, 9.526, 0.0], [0.0, 0.0, 25.985]], "sites_fractional": [["Mo", 0.1866, 0.6763, 0.0576], ["S", 0.8532, 0.3433, 0.9969], ["S", 0.8526, 0.3424, 0.1164], ["Mo", 0.3529, 0.0088, 0.0566], ["S", 0.0207, 0.6767, 0.9975], ["S", 0.0193, 0.6759, 0.117], ["Mo", 0.1868, 0.1755, 0.0562], ["S", 0.8541, 0.8423, 0.9967], ["S", 0.8536, 0.8441, 0.1163], ["Mo", 0.3551, 0.5089, 0.0574], ["S", 0.0201, 0.1763, 0.9962], ["S", 0.0196, 0.1751, 0.1156], ["Mo", 0.5194, 0.8424, 0.0567], ["S", 0.1889, 0.5094, 0.999], ["S", 0.1859, 0.5074, 0.1169], ["Mo", 0.5196, 0.3418, 0.0563], ["S", 0.1862, 0.0079, 0.9968], ["S", 0.1871, 0.0097, 0.1163], ["Mo", 0.6873, 0.6765, 0.0566], ["S", 0.3536, 0.343, 0.9966], ["S", 0.354, 0.3419, 0.1163], ["Mo", 0.8537, 0.0094, 0.0559], ["S", 0.5201, 0.6759, 0.9971], ["S", 0.5212, 0.6768, 0.1168], ["Mo", 0.6858, 0.1763, 0.0562], ["S", 0.3521, 0.8415, 0.9972], ["S", 0.3539, 0.8435, 0.1169], ["Mo", 0.8536, 0.5096, 0.0568], ["S", 0.5187, 0.1749, 0.9964], ["S", 0.5193, 0.1759, 0.1163], ["Mo", 0.0201, 0.8426, 0.057], ["S", 0.6873, 0.5097, 0.9968], ["S", 0.6864, 0.5091, 0.1162], ["Mo", 0.0188, 0.3411, 0.0568], ["S", 0.6856, 0.0089, 0.9965], ["S", 0.6876, 0.0111, 0.1154], ["O", 0.5249, 0.2704, 0.4124], ["O", 0.8455, 0.0648, 0.5413], ["O", 0.359, 0.5395, 0.5335], ["Ti", 0.7146, 0.7279, 0.6712], ["O", 0.3308, 0.3671, 0.6218], ["Ti", 0.0965, 0.5869, 0.8352], ["O", 0.217, 0.537, 0.8091], ["O", 0.148, 0.8957, 0.5929], ["O", 0.5253, 0.3679, 0.2269], ["Si", 0.8635, 0.8483, 0.7871], ["O", 0.917, 0.8311, 0.3586], ["O", 0.3377, 0.0489, 0.7761], ["O", 0.0106, 0.0781, 0.2994], ["O", 0.0375, 0.6201, 0.6149], ["O", 0.5753, 0.9976, 0.7078], ["O", 0.5687, 0.3434, 0.5154], ["Ti", 0.0907, 0.2373, 0.2614], ["O", 0.2627, 0.7812, 0.5324], ["Ti", 0.7433, 0.1142, 0.3932], ["Ti", 0.3883, 0.5229, 0.667], ["Si", 0.5951, 0.514, 0.2625], ["Ti", 0.6461, 0.9985, 0.5253], ["Si", 0.9502, 0.0009, 0.5316], ["O", 0.6736, 0.4498, 0.2991], ["Ti", 0.8719, 0.0987, 0.6175], ["O", 0.7575, 0.1491, 0.7799], ["O", 0.9172, 0.4487, 0.4758], ["Ti", 0.0456, 0.3423, 0.6904], ["O", 0.8405, 0.5838, 0.5471], ["O", 0.8469, 0.1766, 0.6828], ["Ti", 0.9222, 0.6897, 0.3986], ["Ti", 0.8754, 0.9677, 0.3468], ["O", 0.669, 0.0173, 0.6068], ["O", 0.3261, 0.3159, 0.8047], ["O", 0.7774, 0.3058, 0.568], ["Si", 0.5842, 0.2944, 0.2689], ["O", 0.5932, 0.3614, 0.6276], ["O", 0.7826, 0.1039, 0.3183], ["O", 0.2, 0.1831, 0.4135], ["O", 0.7503, 0.5652, 0.42], ["O", 0.8567, 0.9702, 0.8208], ["Ti", 0.3404, 0.2131, 0.6483], ["O", 0.4555, 0.4841, 0.4418], ["O", 0.8107, 0.6991, 0.8174], ["Si", 0.7135, 0.1468, 0.7206], ["O", 0.5372, 0.7375, 0.6644], ["O", 0.2736, 0.9944, 0.3899], ["O", 0.0465, 0.2872, 0.623], ["O", 0.9108, 0.0951, 0.3996], ["O", 0.8133, 0.2987, 0.3929], ["O", 0.197, 0.2141, 0.2146], ["Ti", 0.43, 0.2354, 0.7953], ["O", 0.3947, 0.1297, 0.6002], ["Ti", 0.5845, 0.4359, 0.4511], ["O", 0.0492, 0.0755, 0.5815], ["O", 0.9961, 0.5732, 0.385], ["O", 0.355, 0.6305, 0.2262], ["O", 0.8804, 0.8365, 0.5434], ["Ti", 0.1634, 0.9992, 0.4429], ["O", 0.6829, 0.2707, 0.7083], ["O", 0.468, 0.2075, 0.8614], ["O", 0.0735, 0.3802, 0.4177], ["O", 0.0738, 0.2671, 0.8471], ["O", 0.6723, 0.2297, 0.243], ["O", 0.5383, 0.008, 0.3742], ["O", 0.7003, 0.6623, 0.2337], ["Ti", 0.9168, 0.4718, 0.5438], ["O", 0.4648, 0.1767, 0.3054], ["Ti", 0.4484, 0.1193, 0.3725], ["O", 0.6958, 0.0626, 0.4593], ["O", 0.4296, 0.2656, 0.711], ["O", 0.0513, 0.5141, 0.9], ["Ti", 0.7871, 0.5374, 0.7883], ["O", 0.1027, 0.4963, 0.5517], ["Ti", 0.9923, 0.6402, 0.6808], ["Ti", 0.178, 0.885, 0.7727], ["O", 0.9176, 0.4963, 0.8106], ["Ti", 0.0398, 0.938, 0.6299], ["O", 0.5676, 0.545, 0.6929], ["Ti", 0.6199, 0.3918, 0.6946], ["Ti", 0.4986, 0.8122, 0.3717], ["O", 0.6488, 0.6232, 0.5029], ["O", 0.8286, 0.2209, 0.8758], ["Ti", 0.1935, 0.3637, 0.7937], ["Ti", 0.0832, 0.2247, 0.4417], ["O", 0.481, 0.5388, 0.2911], ["Ti", 0.4863, 0.6365, 0.4856], ["O", 0.9193, 0.7611, 0.6611], ["Ti", 0.3123, 0.9604, 0.553], ["O", 0.1719, 0.075, 0.6711], ["O", 0.4518, 0.7303, 0.4319], ["O", 0.8116, 0.553, 0.7181], ["O", 0.6876, 0.6614, 0.6042], ["O", 0.6126, 0.3939, 0.7842], ["O", 0.0148, 0.0337, 0.4753], ["Ti", 0.7574, 0.1234, 0.2528], ["Si", 0.7607, 0.6725, 0.5496], ["O", 0.03, 0.9123, 0.775], ["O", 0.25, 0.431, 0.7155], ["Si", 0.3484, 0.566, 0.2836], ["O", 0.2683, 0.0338, 0.4989], ["Ti", 0.5279, 0.8948, 0.6493], ["Ti", 0.2151, 0.6755, 0.5901], ["O", 0.5179, 0.0631, 0.5378], ["O", 0.5706, 0.8185, 0.5231], ["O", 0.2797, 0.5697, 0.627], ["O", 0.1658, 0.7739, 0.8271], ["O", 0.6537, 0.9399, 0.2302], ["O", 0.1406, 0.7669, 0.7166], ["O", 0.3741, 0.686, 0.3257], ["Ti", 0.2007, 0.4, 0.5645], ["Ti", 0.5853, 0.253, 0.5669], ["O", 0.8498, 0.9422, 0.6447], ["Ti", 0.9062, 0.1525, 0.8142], ["O", 0.0266, 0.2423, 0.7555], ["O", 0.0058, 0.4739, 0.6993], ["O", 0.3594, 0.8472, 0.6232], ["O", 0.9361, 0.2202, 0.228], ["O", 0.036, 0.8092, 0.4466], ["O", 0.6778, 0.8608, 0.3589], ["O", 0.2041, 0.4166, 0.2875], ["O", 0.1372, 0.2882, 0.5109], ["Si", 0.9587, 0.4317, 0.4168], ["O", 0.7686, 0.8106, 0.7362], ["H", 0.4248, 0.7284, 0.2227], ["H", 0.2, 0.1313, 0.205], ["H", 0.7792, 0.6679, 0.2157], ["H", 0.6814, 0.8694, 0.2326], ["H", 0.1179, 0.5094, 0.9231], ["H", 0.7465, 0.2267, 0.8667], ["H", 0.8992, 0.3128, 0.8893], ["H", 0.4629, 0.2583, 0.8906]]}, "structure_after_r2scan": {"lattice_angstrom": [[11.0, 0.0, 0.0], [-5.5, 9.526, 0.0], [0.0, 0.0, 25.985]], "sites_fractional": [["Mo", 0.22, 0.7002, 0.0558], ["S", 0.885, 0.366, 0.9958], ["S", 0.8865, 0.3662, 0.1157], ["Mo", 0.3867, 0.033, 0.0554], ["S", 0.0537, 0.7006, 0.9956], ["S", 0.0533, 0.7001, 0.1159], ["Mo", 0.2201, 0.2003, 0.0551], ["S", 0.8869, 0.8661, 0.9952], ["S", 0.8867, 0.8675, 0.1156], ["Mo", 0.3878, 0.5331, 0.0558], ["S", 0.0535, 0.2001, 0.9946], ["S", 0.0531, 0.1997, 0.1147], ["Mo", 0.5534, 0.8666, 0.0556], ["S", 0.2218, 0.5336, 0.9964], ["S", 0.2191, 0.5318, 0.1155], ["Mo", 0.5531, 0.3663, 0.0556], ["S", 0.22, 0.0329, 0.9952], ["S", 0.2204, 0.0339, 0.1153], ["Mo", 0.7203, 0.7002, 0.0555], ["S", 0.3875, 0.3669, 0.9952], ["S", 0.3864, 0.3662, 0.1157], ["Mo", 0.887, 0.0336, 0.0548], ["S", 0.5539, 0.7001, 0.9955], ["S", 0.5539, 0.7002, 0.1158], ["Mo", 0.7195, 0.2, 0.0553], ["S", 0.3866, 0.8662, 0.9955], ["S", 0.3871, 0.8667, 0.1159], ["Mo", 0.8871, 0.5335, 0.0555], ["S", 0.5528, 0.1998, 0.9953], ["S", 0.553, 0.1996, 0.1156], ["Mo", 0.0534, 0.8666, 0.0556], ["S", 0.7202, 0.5333, 0.9954], ["S", 0.7203, 0.5331, 0.1155], ["Mo", 0.0525, 0.3657, 0.0552], ["S", 0.7192, 0.0329, 0.995], ["S", 0.7215, 0.035, 0.1147], ["O", 0.5133, 0.2703, 0.414], ["O", 0.8349, 0.0613, 0.5405], ["O", 0.3349, 0.5508, 0.5386], ["Ti", 0.7078, 0.7227, 0.6725], ["O", 0.3215, 0.3638, 0.6209], ["Ti", 0.0877, 0.5835, 0.8366], ["O", 0.2056, 0.5337, 0.8078], ["O", 0.1329, 0.8988, 0.5905], ["O", 0.5318, 0.3589, 0.2269], ["Si", 0.8548, 0.8442, 0.7881], ["O", 0.8844, 0.8083, 0.3509], ["O", 0.3306, 0.0463, 0.7782], ["O", 0.024, 0.0809, 0.3068], ["O", 0.0507, 0.6408, 0.6214], ["O", 0.5658, 0.9897, 0.7067], ["O", 0.552, 0.3352, 0.5166], ["Ti", 0.0953, 0.2289, 0.2631], ["O", 0.2402, 0.7712, 0.5309], ["Ti", 0.7253, 0.0882, 0.3932], ["Ti", 0.3773, 0.5163, 0.6678], ["Si", 0.5983, 0.506, 0.2617], ["Ti", 0.6361, 0.9973, 0.5262], ["Si", 0.9372, 0.9941, 0.5309], ["O", 0.682, 0.4478, 0.2986], ["Ti", 0.8624, 0.0915, 0.6173], ["O", 0.7467, 0.1438, 0.7797], ["O", 0.8824, 0.4155, 0.4691], ["Ti", 0.038, 0.3374, 0.6914], ["O", 0.8393, 0.5797, 0.5436], ["O", 0.8382, 0.1686, 0.6831], ["Ti", 0.899, 0.6798, 0.3946], ["Ti", 0.8686, 0.9645, 0.3455], ["O", 0.6597, 0.0143, 0.6065], ["O", 0.3144, 0.3101, 0.8071], ["O", 0.7582, 0.2896, 0.5663], ["Si", 0.594, 0.2905, 0.2698], ["O", 0.5769, 0.3508, 0.6285], ["O", 0.7719, 0.0659, 0.3149], ["O", 0.1922, 0.184, 0.4126], ["O", 0.7317, 0.5652, 0.4225], ["O", 0.8487, 0.9668, 0.8215], ["Ti", 0.3354, 0.2118, 0.6484], ["O", 0.433, 0.4773, 0.4467], ["O", 0.8006, 0.6945, 0.8181], ["Si", 0.7038, 0.1396, 0.7202], ["O", 0.5291, 0.73, 0.661], ["O", 0.2651, 0.9977, 0.3861], ["O", 0.0358, 0.2799, 0.6231], ["O", 0.9031, 0.0854, 0.4], ["O", 0.796, 0.2743, 0.3826], ["O", 0.1976, 0.2005, 0.2162], ["Ti", 0.4208, 0.2328, 0.7971], ["O", 0.3803, 0.1213, 0.5999], ["Ti", 0.5661, 0.4325, 0.4538], ["O", 0.0296, 0.0674, 0.5825], ["O", 0.966, 0.556, 0.3816], ["O", 0.3601, 0.6221, 0.2276], ["O", 0.8622, 0.8281, 0.5377], ["Ti", 0.1544, 0.9975, 0.4403], ["O", 0.6723, 0.2632, 0.7075], ["O", 0.4679, 0.21, 0.8624], ["O", 0.0553, 0.3706, 0.4136], ["O", 0.0618, 0.2657, 0.8484], ["O", 0.6811, 0.2223, 0.2459], ["O", 0.5228, 0.9975, 0.3761], ["O", 0.6963, 0.6542, 0.2319], ["Ti", 0.8929, 0.4491, 0.5361], ["O", 0.471, 0.176, 0.3063], ["Ti", 0.4438, 0.1192, 0.3734], ["O", 0.6893, 0.0659, 0.4604], ["O", 0.4199, 0.2615, 0.7121], ["O", 0.049, 0.509, 0.901], ["Ti", 0.778, 0.5331, 0.7893], ["O", 0.0718, 0.4809, 0.5548], ["Ti", 0.9913, 0.6412, 0.6854], ["Ti", 0.1709, 0.8811, 0.7777], ["O", 0.9087, 0.4918, 0.8114], ["Ti", 0.0313, 0.9366, 0.6329], ["O", 0.5574, 0.5398, 0.6933], ["Ti", 0.6101, 0.3858, 0.6959], ["Ti", 0.4829, 0.8024, 0.3769], ["O", 0.6248, 0.6063, 0.5085], ["O", 0.8158, 0.2155, 0.8766], ["Ti", 0.1812, 0.3586, 0.7952], ["Ti", 0.0735, 0.2223, 0.4406], ["O", 0.4827, 0.5255, 0.292], ["Ti", 0.4666, 0.6316, 0.4898], ["O", 0.9218, 0.7652, 0.6672], ["Ti", 0.2956, 0.9495, 0.5519], ["O", 0.1653, 0.0764, 0.672], ["O", 0.4232, 0.7192, 0.4371], ["O", 0.8017, 0.5486, 0.7193], ["O", 0.6974, 0.6539, 0.6069], ["O", 0.6023, 0.3905, 0.7831], ["O", 0.0129, 0.0365, 0.4765], ["Ti", 0.7555, 0.1049, 0.2498], ["Si", 0.7536, 0.6637, 0.549], ["O", 0.0211, 0.9066, 0.7759], ["O", 0.2395, 0.4198, 0.7163], ["Si", 0.3527, 0.5564, 0.2846], ["O", 0.2594, 0.0252, 0.4957], ["Ti", 0.518, 0.8879, 0.6479], ["Ti", 0.2059, 0.6651, 0.5888], ["O", 0.5024, 0.0541, 0.5377], ["O", 0.5643, 0.8175, 0.5234], ["O", 0.2596, 0.5582, 0.6313], ["O", 0.1563, 0.7715, 0.8326], ["O", 0.6482, 0.9262, 0.2235], ["O", 0.1393, 0.7611, 0.7236], ["O", 0.3791, 0.676, 0.3272], ["Ti", 0.1818, 0.3903, 0.5665], ["Ti", 0.568, 0.2427, 0.5675], ["O", 0.8359, 0.9319, 0.6444], ["Ti", 0.8943, 0.1484, 0.8153], ["O", 0.0152, 0.2368, 0.7567], ["O", 0.9959, 0.4669, 0.7006], ["O", 0.3521, 0.8419, 0.6191], ["O", 0.9367, 0.2009, 0.2293], ["O", 0.0212, 0.8091, 0.439], ["O", 0.6672, 0.8658, 0.3745], ["O", 0.2059, 0.4087, 0.2888], ["O", 0.1308, 0.2907, 0.5106], ["Si", 0.9313, 0.4103, 0.4096], ["O", 0.7589, 0.8063, 0.7372], ["H", 0.4265, 0.7211, 0.2238], ["H", 0.2429, 0.1451, 0.2163], ["H", 0.7711, 0.6599, 0.2108], ["H", 0.6724, 0.8529, 0.2213], ["H", 0.1182, 0.5023, 0.9222], ["H", 0.7306, 0.2176, 0.8691], ["H", 0.8856, 0.3075, 0.8903], ["H", 0.4621, 0.2583, 0.8924]]}, "definitions": "The barrier for holes is the channel's valence edge less the insulator's, and that for electrons is the insulator's conduction edge less the channel's. By our own rule, the glass's valence edge passes over one filled level for every 20 anions, which in oxides usually puts it 0.2 to 0.7 eV under the highest, and with nitrogen can put it further. Its conduction edge passes over up to as many empty levels that are spread over fewer than ten atoms.", "run_times": ["r²SCAN and HSE06 on the channel in our DFT code, 2 runs (3 to 12 atoms): 8 to 30 s each on 16 vCPUs (AMD EPYC, Intel Xeon).", "melt, quench and vibrations of the glass with PET-MAD, 6 runs (105 atoms): 2,420 to 3,205 s each on 4 vCPUs (AMD EPYC).", "r²SCAN relaxation of the glass in our DFT code, 6 runs (105 atoms): 201 to 1,240 s each on 16 vCPUs (AMD EPYC, Intel Xeon).", "levels of the glass in our DFT code, once with HSE06 and twice with dielectric-dependent PBE0, 6 runs (105 atoms): 332 to 901 s each on 16 vCPUs (AMD EPYC, Intel Xeon).", "melt and quench of the film with PET-MAD, 16 runs (132 atoms): 990 to 1,675 s each on 4 vCPUs (AMD EPYC, Intel Xeon).", "relaxation of the sheet on the film with PET-MAD and D3, 16 runs (168 atoms): 290 to 605 s each on 4 vCPUs (AMD EPYC, Intel Xeon).", "r²SCAN+rVV10 relaxation of the stack in our DFT code, 16 runs (168 atoms): 79 to 251 s each on 16 vCPUs (AMD EPYC, Intel Xeon)."]}